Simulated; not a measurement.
{"formula": "Tb2Fe3Si5", "space_group": "P4/mnc", "property": "Bader charges", "method": {"name": "r²SCAN, with Bader's analysis of the density", "program": "our DFT code", "known_error": "In our tests on ten compounds of lanthanides with 4f in the core, our DFT code's charge on the lanthanide was 0.03 to 0.08 e higher than VASP's, and no other element's differed by more."}, "notes": ["Sites are numbered by element in the order of the structure's list, and are given only where an element's atoms differ by 0.05 e or more.", "A Bader charge is not an oxidation state: in a salt it's usually smaller, and in an alloy it also counts how the atoms share the space.", "Our own script averages the atoms' charges, and gives any maximum of the density on a bond between two like atoms of a non-metal or metalloid to those atoms.", "Electrons between the atoms, as in an electride, count as an atom's unless the density has a maximum there.", "The remaining notes are on the crystal's structure and ground state.", "Tb is calculated as trivalent, with its 4f electrons held in the core, so their moment and levels are left out. Its PAW file is pslibrary's, regenerated with an added f projector that was set by agreement with VASP.", "r²SCAN puts the magnetic metals Cr, Fe and Co too low in energy beside many of their compounds, so one that has been made can seem unstable, most of all where that element is among its competing phases.", "r²SCAN can give a metal moments that are too large, or that the real one lacks, and can choose the wrong order."], "values": {"mean_charges_e": {"Tb": 1.48, "Fe": -0.39, "Si": -0.36}, "charges_of_unlike_sites_e": {"Si1": -0.49, "Si2": -0.42, "Si3": -0.23}, "mean_basin_volumes_Å3": {"Tb": 15.5, "Fe": 12.7, "Si": 15.4}}, "structure": {"cell": {"a": 10.313, "c": 5.511}, "sites": [["Tb", "8h", 0.0686, 0.2369, 0], ["Fe", "4d", 0, 0.5, 0.25], ["Fe", "8h", 0.3539, 0.624, 0], ["Si", "4e", 0, 0, 0.2764], ["Si", "8g", 0.1778, 0.6778, 0.25], ["Si", "8h", 0.1784, 0.4804, 0]], "relaxed_in": "r²SCAN", "starting_structure": "a calculated one from the Materials Project"}, "ground_state": {"method": "r²SCAN", "program": "our DFT code", "energy_above_hull_meV_per_atom": 6, "magnetic_order_without_4f_moments": "antiferromagnetic"}, "run_times": {"this_property": ["Our DFT code, r²SCAN single point with Bader charges (80 atoms, 80 k-points, spin-polarised): 9.8 min on 16 vCPUs (AMD EPYC)."]}}